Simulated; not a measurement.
{"formula": "BaPtAuSb2", "space_group": "P2_1/m", "property": "plasma frequency and Fermi velocity", "method": {"name": "r²SCAN+rVV10", "program": "The DFT code and BoltzTraP2 26.3.1", "known_error": "In our tests on 28 metals, its plasma frequencies missed the measured ones by 13% in the median and were mostly too high, most of all in the magnets Fe and FeSn, at 1.7 and 2.6 times the measured."}, "notes": ["BoltzTraP2 interpolated the bands from 13280 irreducible k-points. The sums over the Fermi surface are at 300 K, without spin–orbit coupling. The plasma frequency is Drude's, unscreened. All electrons are taken to have one mean free path λ, which isn't calculated. Correlations that make electrons heavier are left out."], "values": {"plasma_frequency_eV": 3.71, "rms_fermi_velocity_1e5_m_per_s": 5.19, "resistivity_times_mean_free_path_1e-16_ohm_m2": 20.2, "lowest_plasma_frequency_eV": 2.49, "highest_plasma_frequency_eV": 4.45, "resistivity_times_mean_free_path_along_best_axis_1e-16_ohm_m2": 14.7, "resistivity_times_mean_free_path_along_worst_axis_1e-16_ohm_m2": 41.4}, "structure": {"cell": {"a": 4.923, "b": 4.766, "c": 10.767, "beta": 91.54}, "sites": [["Ba", "2e", 0.2417, 0.25, 0.2419], ["Pt", "2e", 0.8165, 0.25, 0.0021], ["Au", "2e", 0.2536, 0.25, 0.6384], ["Sb", "2e", 0.303, 0.25, 0.893], ["Sb", "2e", 0.7495, 0.25, 0.5006]], "relaxed_in": "r²SCAN+rVV10", "starting_structure": "a calculated one from the Open Quantum Materials Database"}, "ground_state": {"method": "r²SCAN+rVV10", "program": "dft", "energy_above_hull_meV_per_atom": 95, "magnetic_order": "none"}, "notes_on_the_results": {"notes": ["The plasma frequency is 4.45 eV along b, 3.92 at 5° from the normal to the bc plane and 2.49 at 5° from c, with a root mean square of 3.71. On their own k-mesh, these sums have 0.49 states per eV and atom at the Fermi level.", "The resistivity times λ is 14.7 × 10⁻¹⁶ Ω m² along b, 17.6 at 5° from the normal to the bc plane and 41.4 at 5° from c, with a harmonic mean of 20.2."]}, "run_times": {"this_property": ["r²SCAN+rVV10 single point with band energies, 24 runs (10 atoms, 168 k-points): from 21 s (bands at 88 k-points) to 1.7 min (bands at 1,202 k-points) on 16 vCPUs, summing to 19 min.", "BoltzTraP2, band interpolation and Boltzmann transport, 4 runs (10 atoms, 6 bands): from 4 s (88 irreducible k-points) to 15 s (1,700 irreducible k-points) on 4 vCPUs (AMD EPYC), summing to 30 s.", "BoltzTraP2, band interpolation and Boltzmann transport, 2 runs (10 atoms, 6 bands): 42 s (4,809 irreducible k-points) and 10 min (13,280 irreducible k-points) on 32 vCPUs.", "Together these used 11 vCPU-hours."]}}